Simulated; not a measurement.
{"formula": "Nb4MoRu", "space_group": "P4/mmm", "property": "relaxed structure and formation energy", "method": {"name": "r²SCAN", "program": "dft", "known_error": "On alloys and other crystals with few anions or none in our tests, it missed measured formation enthalpies by 0.05 eV per atom and volumes by 1.5% on average. Its competing phases and elements may have used any of our builds. Put on one zero, their energies agreed within 0.13 meV per atom in nine of ten, but about one magnetic run in fifty ended in another state."}, "notes": ["A learned potential took the relaxation's first steps, and DFT finished it. No distortion of lower symmetry was looked for, except any that an order of spins or orbitals brings, so the crystal may be unstable against one.", "The hull is built from a list of measured and predicted phases of these elements, in the same method. Most of those were relaxed by a learned potential and then loosely by DFT, which in a few left the potential's cell as it was.", "In our tests the cohesive energies of 22 transition metals missed by 0.4 eV per atom on average, and a compound carries its elements' errors in proportion.", "The states at the Fermi level are averaged over about 0.1 eV.", "A label such as Nb1 counts that element's sites, in the structure's order.", "The formation energy is relative to bcc Nb, bcc Mo and hcp Ru.", "Our list of phases has no other structure of this formula, so none was compared."], "values": {"formation_energy_eV_per_atom": -0.202, "energy_above_hull_meV_per_atom": 13, "cohesive_energy_eV_per_atom": 6.48, "band_gap_eV": 0.0, "states_at_fermi_level_per_eV_per_atom": 0.48, "unenhanced_sommerfeld_coefficient_mJ_per_K2_per_mol_of_atoms": 1.14, "density_g_per_cm3": 9.36, "volume_Å3_per_atom": 16.82, "magnetic_order": "none", "dimensions_of_bonding": 3, "is_polar": false, "nearest_neighbours_Å": {"Nb–Ru": 2.76, "Nb–Mo": 2.77}, "neighbours": {"Nb1": "4 Ru at 2.76 Å, 9 Nb (4 at 2.85, 1 at 3.15 and 4 at 3.21 Å) and 1 Mo at 3.31 Å", "Nb2": "4 Mo at 2.77 Å, 9 Nb (4 at 2.85, 1 at 3.19 and 4 at 3.21 Å) and 1 Ru at 3.29 Å", "Mo": "10 Nb (8 at 2.77 and 2 at 3.31 Å) and 4 Mo at 3.21 Å", "Ru": "10 Nb (8 at 2.76 and 2 at 3.29 Å) and 4 Ru at 3.21 Å"}, "lowest_mixture_of_other_formulas": [{"formula": "Nb3MoRu", "space_group": "Cmcm", "share_of_atoms": 0.556, "formation_energy_eV_per_atom": -0.25, "structure_is_from": "Alexandria"}, {"formula": "Nb6MoRu", "space_group": "I4/mmm", "share_of_atoms": 0.444, "formation_energy_eV_per_atom": -0.17, "structure_is_from": "Alexandria"}], "energy_above_that_mixture_meV_per_atom": 13}, "structure": {"cell": {"a": 3.213, "c": 9.777}, "sites": [["Nb", "2g", 0, 0, 0.3389], ["Nb", "2h", 0.5, 0.5, 0.163], ["Mo", "1a", 0, 0, 0], ["Ru", "1d", 0.5, 0.5, 0.5]], "relaxed_in": "r²SCAN", "before_relaxation": {"source": "a calculated one from the Alexandria database", "space_group": "P4/mmm", "cell": {"a": 3.233, "c": 9.794}, "sites": [["Nb", "2g", 0, 0, 0.3387], ["Nb", "2h", 0.5, 0.5, 0.1632], ["Mo", "1a", 0, 0, 0], ["Ru", "1d", 0.5, 0.5, 0.5]]}}, "notes_on_the_results": {"notes": ["No lower state came from starting with parallel or opposed spins."]}, "run_times": {"relaxation_and_ground_state": ["The learned potential PET-MAD, first guess at the structure, which DFT may not use (6 atoms): 11 s on 4 vCPUs (AMD EPYC).", "r²SCAN single point, 12 runs: from 6 s (6 atoms, 324 k-points, light settings) to 28 s (12 atoms, 200 k-points, spin-polarised, light settings) on 4 vCPUs (AMD EPYC), summing to 2.9 min.", "r²SCAN relaxation (6 atoms, 384 k-points, 5 steps): 14 s on 4 vCPUs (AMD EPYC).", "r²SCAN single point with band energies (6 atoms, 432 k-points, bands at 211 k-points): 18 s on 4 vCPUs (AMD EPYC).", "Together these used 14 vCPU-minutes."]}}